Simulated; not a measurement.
{"solid": "Zr4Al3", "about": "A crystal that was calculated as a possible film or rival in conductors' atomic layer deposition. It may be unstable, or no solid at these temperatures. It was relaxed from a database's structure, with no shaking. No other forms were searched, so this needn't be the lowest or the usual one.", "method": "Plane-wave PAW DFT, with no Hubbard U or spin–orbit coupling. rev-vdW-DF2 made the structures, and the other functionals are single points on those. Each energy had a search for lower electronic states, and is extrapolated to no smearing. optB88-vdW is close kin to rev-vdW-DF2, so their agreement shows little, and RPBE has no dispersion, which leaves layered and molecular crystals strained or unbound. Every functional's thermal terms come from rev-vdW-DF2's harmonic phonons (by phonopy), at a fixed volume, with no electronic, magnetic or configurational entropy. Melting, sublimation and other changes of phase are ignored.", "lab_check": "Against 26 measured enthalpies of formation of silicides and aluminides, the mean absolute error was 0.032 eV an atom (5.9% of the mean size) in rev-vdW-DF2, 0.046 (8.6%) in r²SCAN+rVV10, 0.049 (9.1%) in optB88-vdW and 0.026 (4.8%) in RPBE. In rev-vdW-DF2, 226 differences between them of over 0.1 eV an atom (0.29 on average) were 15% off, and 100% had the right sign. So rev-vdW-DF2 met our pass mark (0.07 eV an atom and 15%, with differences under 50% off and 85% right in sign). Other solids weren't checked.", "formation_in_eV_an_atom": {"from": "solid Zr and solid Al", "static_energy": {"rev-vdW-DF2": -0.469, "r²SCAN+rVV10": -0.528, "optB88-vdW": -0.466, "RPBE": -0.462}, "agreement_on_that": "The methods agree on the sign, and range over 0.07 eV an atom, or 14% of their mean.", "enthalpy_at_298_K": {"rev-vdW-DF2": -0.467, "r²SCAN+rVV10": -0.525, "optB88-vdW": -0.464, "RPBE": -0.46}, "free_energy_at_200_°C": {"rev-vdW-DF2": -0.44, "r²SCAN+rVV10": -0.498, "optB88-vdW": -0.437, "RPBE": -0.433}, "free_energy_at_300_°C": {"rev-vdW-DF2": -0.434, "r²SCAN+rVV10": -0.492, "optB88-vdW": -0.431, "RPBE": -0.427}, "free_energy_at_400_°C": {"rev-vdW-DF2": -0.428, "r²SCAN+rVV10": -0.486, "optB88-vdW": -0.425, "RPBE": -0.421}}, "in_rev-vdW-DF2": {"space_group": "P6/mmm (191)", "volume_in_Å³_an_atom": 19.55, "shortest_distances_in_Å": {"Al–Al": 2.712, "Al–Zr": 3.051, "Zr–Zr": 2.576}, "structure": {"cell": {"a_Å": 5.425, "b_Å": 5.425, "c_Å": 5.37, "alpha": 90.0, "beta": 90.0, "gamma": 120.0}, "fractional_positions": "Zr 0.0000 0.0000 0.2602; Zr 0.0000 0.0000 0.7398; Zr 0.3333 0.6667 0.5000; Zr 0.6667 0.3333 0.5000; Al 0.0000 0.5000 0.0000; Al 0.5000 0.0000 0.0000; Al 0.5000 0.5000 0.0000"}, "phonons": {"atoms_in_the_supercell": 42, "highest_in_cm⁻¹_with_no_LO–TO_splitting": 382, "zero_point_energy_in_eV_an_atom": 0.037, "entropy_at_298_K_in_J/K_a_mole_of_formula_units": 202.3}}, "run_times": ["rev-vdW-DF2 relaxation of a crystal (7 atoms): 11 s on 16 vCPUs (Intel Xeon).", "rev-vdW-DF2 single point, with a search for lower electronic states (7 atoms): 71 s on 16 vCPUs (Intel Xeon).", "r²SCAN+rVV10 single point, with a search for lower electronic states (7 atoms): 33 s on 16 vCPUs (AMD EPYC).", "optB88-vdW single point, with a search for lower electronic states (7 atoms): 14 s on 16 vCPUs (AMD EPYC).", "RPBE single point, with a search for lower electronic states (7 atoms): 24 s on 16 vCPUs (Intel Xeon).", "rev-vdW-DF2 forces for phonopy's finite displacements, in the DFT code (42 atoms): 48 s on 16 vCPUs (AMD EPYC)."]}